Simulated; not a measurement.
{"formula": "Bi2(SeO4)(TeO3)2", "space_group": "C2/c", "property": "dielectric response", "method": {"name": "r²SCAN perturbation theory, at 0 K", "program": "dft", "known_error": "In our tests of r²SCAN on salts of Pb or Bi, without spin–orbit coupling, the static permittivity was typically 17% from the measured one and up to 68% (12 crystals), and no electronic permittivity under 10 was compared with a measurement."}, "notes": ["The indices and the reflectance, at normal incidence, hold well below the gap and above the vibrations, and the polarisability is by Clausius and Mossotti's relation. A single permittivity is a mean over directions, and the single index and the reflectance follow from the mean electronic permittivity. The principal indices are listed lowest first, and the birefringence is their spread.", "Tensors have x along a and y in the plane of a and b, and a Born tensor is that of the atom at its site's listed position, with a row for each direction of the field. An element's sites are numbered in the structure's order.", "The listed frequencies are harmonic, at Γ and transverse, with each degenerate set given once. Stability away from Γ wasn't calculated.", "The remaining notes are on the crystal's structure and ground state.", "With spin–orbit coupling a gap in r²SCAN is usually too narrow, so it needn't be nearer the real one than the gap without."], "caution": "The crystal's structure or ground state is in some doubt; see the notes after the results.", "values": {"static_permittivity": 17.1, "electronic_permittivity": 4.28, "ionic_permittivity": 12.8, "refractive_index": 2.07, "principal_refractive_indices": [2.002, 2.045, 2.159], "birefringence": 0.157, "reflectance_below_the_gap": 0.121, "electronic_polarisability_Å3_per_formula_unit": 29.1, "static_permittivity_tensor": [[17.3, 0, -0.7], [0, 14.5, 0], [-0.7, 0, 19.6]], "electronic_permittivity_tensor": [[4.02, 0, -0.09], [0, 4.18, 0], [-0.09, 0, 4.65]], "born_charges_e": [{"site": "Bi", "mean": 4.59, "tensor": [[4.59, 0.24, -0.2], [-0.05, 4.33, -0.39], [-0.19, 0.54, 4.86]]}, {"site": "Te", "mean": 3.8, "tensor": [[2.82, -0.16, -0.53], [0.25, 3.81, 0.4], [-0.27, 0.15, 4.77]]}, {"site": "Se", "mean": 3.85, "tensor": [[3.79, 0, 1.26], [0, 3.63, 0], [0.25, 0, 4.13]]}, {"site": "O1", "mean": -1.84, "tensor": [[-1.61, 0.16, -0.38], [0.18, -1.67, -0.57], [-0.3, -0.6, -2.23]]}, {"site": "O2", "mean": -1.92, "tensor": [[-2.48, -1.0, -0.22], [-1.0, -1.68, 0.17], [-0.02, 0.11, -1.58]]}, {"site": "O3", "mean": -2.38, "tensor": [[-1.78, 0.54, 0.96], [0.75, -1.99, -0.69], [1.5, -0.77, -3.37]]}, {"site": "O4", "mean": -1.96, "tensor": [[-1.43, -0.02, -0.81], [0.59, -1.6, 0.75], [-1.39, 0.38, -2.83]]}, {"site": "O5", "mean": -2.22, "tensor": [[-2.0, -0.09, 0.55], [0.94, -3.01, 0.63], [0.55, 0.74, -1.67]]}], "infrared_active_frequencies_cm-1": [37, 47, 67, 73, 89, 90, 97, 106, 109, 132, 135, 139, 156, 158, 168, 177, 190, 236, 236, 242, 257, 292, 335, 336, 353, 370, 379, 383, 393, 420, 450, 461, 601, 614, 672, 710, 738, 753, 829, 833, 843, 865], "permittivity_that_each_adds": [0.82, 0.59, 0.34, 1.19, 1.56, 1.0, 2.82, 0.02, 0.07, 0.1, 0.69, 0.16, 0.0, 0.06, 0.06, 0.17, 0.02, 0.07, 0.04, 0.02, 0.01, 0.01, 0.55, 0.35, 0.0, 0.31, 0.28, 0.01, 0.06, 0.22, 0.0, 0.2, 0.41, 0.04, 0.31, 0.0, 0.1, 0.01, 0.06, 0.01, 0.05, 0.06], "other_optical_frequencies_cm-1": [47, 51, 61, 62, 72, 76, 79, 80, 90, 108, 108, 112, 126, 137, 139, 150, 154, 172, 179, 202, 220, 242, 258, 274, 292, 338, 351, 359, 379, 385, 394, 397, 437, 445, 461, 631, 652, 657, 691, 757, 759, 831, 840, 842, 863], "highest_polar_longitudinal_frequency_cm-1": 895}, "structure": {"cell": {"a": 16.073, "b": 7.671, "c": 8.178, "beta": 112.18}, "sites": [["Bi", "8f", 0.184, 0.1519, 0.1485], ["Te", "8f", 0.1165, 0.4293, 0.4641], ["Se", "4e", 0, 0.9019, 0.25], ["O", "8f", 0.0146, 0.2195, 0.9253], ["O", "8f", 0.0916, 0.0226, 0.309], ["O", "8f", 0.1302, 0.3753, 0.2495], ["O", "8f", 0.1954, 0.2711, 0.6201], ["O", "8f", 0.2012, 0.3857, 0.0039]], "relaxed_in": "r²SCAN", "starting_structure": "a measured one from the Crystallography Open Database"}, "ground_state": {"method": "r²SCAN", "program": "dft", "energy_above_hull_meV_per_atom": 21, "magnetic_order": "none"}, "notes_on_the_results": {"notes": ["Of the 12.8 that the ions add to the mean permittivity, 2.82 comes from the vibration at 97 cm⁻¹ (kinetic energy 46% O, 27% Bi and 25% Se), 1.56 from that at 89 cm⁻¹ (31% Se, 30% O, 23% Bi and 16% Te) and 1.19 from that at 73 cm⁻¹ (76% O and 16% Bi). The lowest vibration that adds 0.1 or more is at 37 cm⁻¹ (67% Bi, 15% Te and 13% O), and adds 0.82. The polar vibrations' mean frequency, weighted by what each adds and taken over inverse squares, is 83 cm⁻¹.", "The lowest optical vibration's kinetic energy is 67% Bi, 15% Te and 13% O, and the highest one's 79% O and 21% Se.", "The structure's symmetry forbids piezoelectricity.", "The remaining notes are on the crystal's structure and ground state.", "The ground state's band edges weren't searched for again with spin–orbit coupling, so its gap with that may be too wide.", "Without spin–orbit coupling, a wide gap in r²SCAN of an oxide of Bi is typically within about 10% of the measured edge of absorption."]}, "run_times": {"this_property": ["r²SCAN DFPT Γ-point phonons, permittivity and Born charges with their ground state (30 atoms, 3×3×3 k-mesh, further k-points of its own for the field's response): 2.5 min on 16 vCPUs (AMD EPYC).", "r²SCAN DFPT Γ-point phonons with their ground state (30 atoms, 100 k-points): 2.3 min on 16 vCPUs (AMD EPYC).", "Together these used 76 vCPU-minutes."]}}